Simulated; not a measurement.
{"stack_from_the_bottom_up": "Ru(0001) | one sheet of graphene | NiAl(110)", "subject": "The electrical resistance and the adhesion of a thin crystalline layer between two conductors, as at the floor of a via in a chip's wiring.", "series": ["Ru(0001) | one sheet of graphene | another conductor (what changes is that conductor, and with it the match of the lattices)", "NiAl(110) | one sheet of graphene | another conductor (what changes is that conductor, and with it the match of the lattices)", "Liners between Ru(0001) and NiAl(110) (what changes is the liner, which is one sheet, a film of about 1 nm, or a few such films)"], "method": {"structure": "Plane-wave PAW r²SCAN+rVV10 in our DFT code, at 0 K, with a smooth cutoff centred on 480 eV and no spin–orbit coupling. The slab has 190 atoms and 93 Å², with vacuum beyond it and a dipole correction. Its crystals share one plane lattice, at which each bulk was relaxed along the normal. Each lead's outer planes keep that bulk's spacing, and the upper ones move as one block. The rest was relaxed with 10 k-points in the plane and 0.2 eV of Gaussian smearing, without spin.", "search": "The learned potentials PET-MAD-XS and PET-MAD proposed forms, in 1,395 relaxations and short anneals. Those varied each crystal's translation and twin, and the number of each lead's atoms at its face (by whole formula units), which come from or go to its bulk. The first, independent searches ended 0.02 and 0.04 J/m² over PET-MAD's lowest, and others went on from their forms, so a lower one may well exist. r²SCAN+rVV10 relaxed 5 forms, and the lowest that kept both leads' crystals whole is given, whose start PET-MAD had put 0.22 J/m² over its own. The faces, their terminations and orientation, and the repeat were chosen, and not searched. The interfaces were kept sharp, so mixing and reaction weren't tried.", "resistance": "Landauer transmission at zero bias between two semi-infinite perfect crystals, from plane-wave PAW DFT in our DFT code, in r²SCAN, PBEsol and LAK (the meta-GGA of Lebeda, Aschebrock and Kümmel), all on one structure. The junction's potential comes from a slab of 345 atoms, with about 15 Å or more of each crystal, k-points that span 38 Å or more, a Gaussian smearing of 0.1 eV and no search for lower electronic states. Each crystal's potential comes from a bulk run of its own. The plane waves fade out smoothly around 480 eV in r²SCAN, 390 eV in PBEsol and 570 eV in LAK. The conductance per area, G, is averaged over the electrons' energies at 300 K, with the atoms at rest, and is summed over 58 inequivalent k-points in r²SCAN, on a fixed mesh of 14×8. With G₁ and G₂ the perfect crystals' ballistic conductances, the specific resistance is 1/G − (1/G₁ + 1/G₂)/2, a formula that takes the arriving electrons' directions to be randomised. 1 fΩ m² is 10⁻¹⁵ Ω m².", "adhesion": "The work of adhesion parts two materials. A bare lead is left with a perfect, pure face, for which any atoms come from or go to its bulk, and a film stays on its other side. Each half keeps the stack's plane lattice, and was shaken and relaxed by r²SCAN+rVV10, with no search for reconstructions. The energies are single points with 20 k-points and 0.15 eV of smearing, extrapolated to none, each with a search for lower electronic states, which tries other magnetic orders in r²SCAN+rVV10 only. rev-vdW-DF2 and vdW-DF-cx use r²SCAN+rVV10's structures, scaled evenly to their own mean volume of the two leads."}, "checks_and_errors": {"resistance": "This method missed its lab check. On sharp joins of 27 pairs of elemental metals, the main method differed from the resistances measured in cold, mostly sputtered multilayers by a factor of 1.8 on average, with 16 too high, and several off by over threefold. A magnet counted by a quarter of the sum of its two spins' resistances. Without the 4 pairs that mix most in those samples the mean factor was 1.6. Where two pairs' measurements differ by over 75%, it ordered them rightly 83% of the time. Through a layer of h-BN it was many orders of magnitude under the one measurement, whose transferred sheet may not have been in clean contact. We found no usable measurement for a conducting liner, a residue or a compound's join. As a second code, SIESTA with TBtrans repeated 88 of our smaller junctions in PBEsol, on the same structures and by the same formula. Of those, 53 had a liner or residue, and 81 were drawn at random. It gave no result on 2 more. It hadn't finished 2 more. Our DFT code's whole resistance differed from SIESTA's by a median 1.9%, and by at most 17%.", "adhesion": "Works of adhesion missed our lab check, on 12 similar pairs, nearly all with Cu. Clean cells at 0 K differed from the measurements, most of which were made hot, by 99% of their size on average (10 too high).", "our_tests_of_these_stacks": "In 12 stacks, longer leads with refined k-points moved the resistance by under 4%, but by 9% through graphene. In eight, denser k-points moved the work by under 1%. Relaxing 4 Å more of each lead moved the work by up to 3%, and the resistance by up to 4% in six joins and by 5, 9 and 21% through three crystalline films. In 11 such stacks drawn at random, a search of twice the effort from another seed found a form over 0.01 J/m² lower once, by 0.08 J/m². The match matters more: Mo(001) | TiN(001) | Mo(001) had about three times the resistance and twice the adhesion with Mo[100] along TiN[110], atom for atom, as with their cube axes aligned, at 8:9 cells. ", "limits": "The film has no vacancies or grain boundaries, and its atoms are at rest, so it lacks a real film's own resistivity, and its resistance needn't rise with its thickness. A real liner is often amorphous, off its formula or oxidised. A small repeat has no widely spaced misfit dislocations, and fixes the crystals' orientation and strain."}, "layers_in_r²SCAN+rVV10": {"lower Ru": {"crystal": "hcp", "surface_cells": 15, "principal_strains_in_the_plane_percent": [0.8, -2.1], "strain_along_the_normal_percent": 0.4}, "graphene": {"crystal": "graphene", "surface_cells": 18, "principal_strains_in_the_plane_percent": [1.7, -2.5], "height_from_its_lowest_atom_to_its_highest_A": 0.86, "mean_and_largest_distance_of_an_atom_from_its_crystal's_site_A": [0.18, 0.5], "least_angle_between_its_closest_rows_(zigzag_in_the_sheet)_and_those_of_the_crystal_below_deg": 18}, "upper NiAl": {"crystal": "CsCl type", "surface_cells": 8, "principal_strains_in_the_plane_percent": [2.6, -1.7], "strain_along_the_normal_percent": -0.5, "least_angle_between_its_closest_rows_(zigzag_in_the_sheet)_and_those_of_the_crystal_below_deg": 19}, "atoms_added_to_the_lower_and_the_upper_lead's_perfect_face": [-1, 0]}, "resistance": {"by_method": {"r²SCAN": {"specific_resistance_fOhm_m2": 6.44, "conductance_per_fOhm_m2": 0.1385, "perfect_crystal's_ballistic_conductance_per_fOhm_m2": {"lower Ru": 1.7, "upper NiAl": 1.03}, "percent_of_channels_reflected": {"lower Ru": 91.9, "upper NiAl": 86.5}, "percent_that_must_reflect_for_want_of_a_channel_at_the_same_wavevector_of_this_cell": {"lower Ru": 40.0, "upper NiAl": 0.0}, "change_in_the_resistance_on_every_other_k_point_percent": -4.5}, "PBEsol": {"specific_resistance_fOhm_m2": 5.48, "conductance_per_fOhm_m2": 0.1597, "perfect_crystal's_ballistic_conductance_per_fOhm_m2": {"lower Ru": 1.69, "upper NiAl": 1.03}, "percent_of_channels_reflected": {"lower Ru": 90.6, "upper NiAl": 84.5}, "percent_that_must_reflect_for_want_of_a_channel_at_the_same_wavevector_of_this_cell": {"lower Ru": 39.0, "upper NiAl": 0.0}, "change_in_the_resistance_on_every_other_k_point_percent": -2.4}, "LAK": {"specific_resistance_fOhm_m2": 7.37, "conductance_per_fOhm_m2": 0.1228, "perfect_crystal's_ballistic_conductance_per_fOhm_m2": {"lower Ru": 1.71, "upper NiAl": 1.03}, "percent_of_channels_reflected": {"lower Ru": 92.8, "upper NiAl": 88.0}, "percent_that_must_reflect_for_want_of_a_channel_at_the_same_wavevector_of_this_cell": {"lower Ru": 40.0, "upper NiAl": 0.0}, "program's_estimate_of_the_k_sum's_error_in_the_conductance_percent": 0.9}}, "range_across_methods_as_percent_of_their_mean": 29.3, "what_it_adds_to_a_via_of_10_by_10_nm_in_r²SCAN_ohm": 64.4}, "adhesion": {"lower Ru | graphene": {"work_of_adhesion_J_m2": {"r²SCAN+rVV10": 0.62, "rev-vdW-DF2": 0.53, "vdW-DF-cx": 0.79}, "work_functions_of_the_parted_faces_in_r²SCAN+rVV10_eV": {"lower half": 5.1, "upper half": 4.3}}, "graphene | upper NiAl": {"work_of_adhesion_J_m2": {"r²SCAN+rVV10": 0.54, "rev-vdW-DF2": 0.47, "vdW-DF-cx": 0.53}, "work_functions_of_the_parted_faces_in_r²SCAN+rVV10_eV": {"lower half": 3.62, "upper half": 4.9}}}, "with_copper_for_comparison": {"Cu(111) | one sheet of graphene | Cu(111)": {"specific_resistance_fOhm_m2": {"r²SCAN": 21.9, "PBEsol": 17.9, "LAK": 26.0}, "work_of_adhesion_J_m2": {"r²SCAN+rVV10": 0.52, "rev-vdW-DF2": 0.4, "vdW-DF-cx": 0.48}}}, "bonds_and_charges_in_r²SCAN+rVV10": {"lower Ru | graphene": {"spacing_of_the_two_first_layers_A": 2.32, "their_ranges_of_heights_A": [0.08, 0.86], "pairs_of_the_two_materials": {"Ru-C": {"shortest_A": 2.23, "within_2.65_A": {"per_nm2": 26.8, "mean_A": 2.39}}}, "atoms_at_the_interface": {"lower Ru": {"Ru": {"atoms": 14, "mean_bader_charge_e": 0.1}}, "graphene": {"C": {"atoms": 36, "mean_bader_charge_e": -0.05}}}}, "graphene | upper NiAl": {"spacing_of_the_two_first_layers_A": 3.46, "their_ranges_of_heights_A": [0.86, 0.18], "pairs_of_the_two_materials": {"C-Al": {"shortest_A": 3.1}, "C-Ni": {"shortest_A": 3.02}}, "atoms_at_the_interface": {"graphene": {"C": {"atoms": 36, "mean_bader_charge_e": -0.05}}, "upper NiAl": {"Ni": {"atoms": 8, "mean_bader_charge_e": -1.77}, "Al": {"atoms": 8, "mean_bader_charge_e": 1.52}}}}, "the leads' deeper relaxed planes": {"lower Ru": {"Ru": {"atoms": 30, "mean_bader_charge_e": 0.02}}, "upper NiAl": {"Ni": {"atoms": 16, "mean_bader_charge_e": -1.83}, "Al": {"atoms": 16, "mean_bader_charge_e": 1.97}}}, "net_bader_charge_e_per_nm2": {"lower Ru": 2.1, "graphene": -2.1, "upper NiAl": 0.0}}, "structure": {"about": "The relaxed slab. Its first 30 atoms and its next 32 are perfect crystal, which the lower and the upper lead continue.", "cell_A": [[7.1821, 0.0, 0.0], [2.394, 12.9773, 0.0], [0.0, 0.0, 38.0]], "atoms_A": [["Ru", 0.006, -0.001, 8.634], ["Ru", 2.56, 0.865, 8.634], ["Ru", 5.113, 1.73, 8.634], ["Ru", 0.485, 2.595, 8.634], ["Ru", 3.038, 3.46, 8.634], ["Ru", 5.592, 4.325, 8.634], ["Ru", 0.964, 5.19, 8.634], ["Ru", 3.517, 6.055, 8.634], ["Ru", 6.071, 6.921, 8.634], ["Ru", 1.442, 7.786, 8.634], ["Ru", 3.996, 8.651, 8.634], ["Ru", 6.55, 9.516, 8.634], ["Ru", 1.921, 10.381, 8.634], ["Ru", 4.475, 11.246, 8.634], ["Ru", 7.029, 12.111, 8.634], ["Ru", 8.559, 11.824, 6.5], ["Ru", 3.931, 12.69, 6.5], ["Ru", 4.09, 0.577, 6.5], ["Ru", 6.644, 1.443, 6.5], ["Ru", 2.016, 2.308, 6.5], ["Ru", 4.569, 3.173, 6.5], ["Ru", 7.123, 4.038, 6.5], ["Ru", 2.494, 4.903, 6.5], ["Ru", 5.048, 5.768, 6.5], ["Ru", 7.602, 6.633, 6.5], ["Ru", 2.973, 7.499, 6.5], ["Ru", 5.527, 8.364, 6.5], ["Ru", 8.081, 9.229, 6.5], ["Ru", 3.452, 10.094, 6.5], ["Ru", 6.006, 10.959, 6.5], ["Ni", 3.979, 10.698, 26.763], ["Ni", 3.979, 0.965, 26.763], ["Ni", 6.373, 4.209, 26.763], ["Ni", 1.585, 7.453, 26.763], ["Ni", 6.373, 9.075, 26.763], ["Ni", 8.767, 12.32, 26.763], ["Ni", 1.585, 2.587, 26.763], ["Ni", 3.979, 5.831, 26.763], ["Al", 6.373, 11.509, 26.763], ["Al", 6.373, 1.776, 26.763], ["Al", 1.585, 5.02, 26.763], ["Al", 3.979, 8.264, 26.763], ["Al", 8.767, 9.887, 26.763], ["Al", 1.585, 0.154, 26.763], ["Al", 3.979, 3.398, 26.763], ["Al", 6.373, 6.642, 26.763], ["Ni", 5.176, 12.32, 28.774], ["Ni", 5.176, 2.587, 28.774], ["Ni", 7.57, 5.831, 28.774], ["Ni", 2.782, 9.075, 28.774], ["Ni", 7.57, 10.698, 28.774], ["Ni", 0.388, 0.965, 28.774], ["Ni", 2.782, 4.209, 28.774], ["Ni", 5.176, 7.453, 28.774], ["Al", 5.176, 0.154, 28.774], ["Al", 7.57, 3.398, 28.774], ["Al", 2.782, 6.642, 28.774], ["Al", 5.176, 9.887, 28.774], ["Al", 2.782, 11.509, 28.774], ["Al", 2.782, 1.776, 28.774], ["Al", 5.176, 5.02, 28.774], ["Al", 7.57, 8.264, 28.774], ["Ru", 8.554, 11.808, 14.964], ["Ru", 3.904, 12.688, 14.954], ["Ru", 4.077, 0.585, 14.965], ["Ru", 6.633, 1.457, 14.95], ["Ru", 1.993, 2.314, 14.967], ["Ru", 4.539, 3.165, 15.026], ["Ru", 7.185, 4.084, 14.962], ["Ru", 2.548, 4.924, 14.974], ["Ru", 5.064, 5.753, 15.001], ["Ru", 2.906, 7.522, 14.978], ["Ru", 5.477, 8.333, 14.972], ["Ru", 7.986, 9.217, 14.984], ["Ru", 3.466, 10.084, 14.999], ["Ru", 5.993, 10.971, 14.973], ["Ru", 7.171, 0.004, 12.916], ["Ru", 2.556, 0.861, 12.923], ["Ru", 5.102, 1.735, 12.907], ["Ru", 0.486, 2.597, 12.895], ["Ru", 3.04, 3.454, 12.917], ["Ru", 5.595, 4.332, 12.915], ["Ru", 0.96, 5.234, 12.896], ["Ru", 3.504, 6.066, 12.912], ["Ru", 6.103, 6.914, 12.9], ["Ru", 8.582, 7.757, 12.896], ["Ru", 3.975, 8.656, 12.909], ["Ru", 6.523, 9.507, 12.917], ["Ru", 1.923, 10.373, 12.923], ["Ru", 4.46, 11.251, 12.918], ["Ru", 7.007, 12.114, 12.921], ["Ru", 8.551, 11.821, 10.771], ["Ru", 3.922, 12.692, 10.757], ["Ru", 4.089, 0.579, 10.757], ["Ru", 6.639, 1.444, 10.757], ["Ru", 2.016, 2.312, 10.762], ["Ru", 4.567, 3.178, 10.771], ["Ru", 7.12, 4.041, 10.761], ["Ru", 2.494, 4.905, 10.757], ["Ru", 5.044, 5.77, 10.768], ["Ru", 7.596, 6.634, 10.764], ["Ru", 2.969, 7.5, 10.76], ["Ru", 5.523, 8.361, 10.76], ["Ru", 8.076, 9.231, 10.763], ["Ru", 3.445, 10.092, 10.761], ["Ru", 6.0, 10.957, 10.768], ["C", 7.622, 5.147, 16.939], ["C", 2.836, 5.148, 17.194], ["C", 5.231, 5.168, 17.175], ["C", 6.426, 2.982, 17.185], ["C", 1.647, 2.972, 17.296], ["C", 4.035, 2.978, 17.323], ["C", 5.225, 0.822, 17.422], ["C", 0.459, 0.833, 17.477], ["C", 2.844, 0.835, 17.748], ["C", 6.425, 11.656, 17.571], ["C", 8.832, 11.671, 17.262], ["C", 4.039, 11.663, 17.654], ["C", 5.246, 9.502, 17.454], ["C", 7.633, 9.511, 17.161], ["C", 2.865, 9.51, 17.229], ["C", 4.042, 7.326, 17.293], ["C", 6.424, 7.35, 16.98], ["C", 1.663, 7.329, 16.967], ["C", 7.621, 3.718, 17.144], ["C", 2.831, 3.72, 17.311], ["C", 5.22, 3.711, 17.182], ["C", 6.439, 1.544, 17.221], ["C", 1.65, 1.561, 17.563], ["C", 4.034, 1.544, 17.518], ["C", 7.622, 12.383, 17.441], ["C", 2.857, 12.392, 17.49], ["C", 5.237, 12.383, 17.798], ["C", 6.429, 10.244, 17.394], ["C", 8.836, 10.237, 17.196], ["C", 4.042, 10.235, 17.476], ["C", 5.244, 8.081, 17.236], ["C", 7.637, 8.082, 16.945], ["C", 2.852, 8.056, 17.189], ["C", 4.046, 5.9, 17.265], ["C", 6.421, 5.899, 16.964], ["C", 1.656, 5.886, 16.965], ["Ni", 7.568, 5.834, 20.824], ["Ni", 2.775, 9.081, 20.836], ["Ni", 5.194, 12.311, 20.817], ["Ni", 5.171, 2.588, 20.841], ["Ni", 2.785, 4.208, 20.823], ["Ni", 5.175, 7.448, 20.831], ["Ni", 7.578, 10.69, 20.845], ["Ni", 0.379, 0.977, 20.838], ["Al", 2.778, 6.646, 20.675], ["Al", 5.177, 9.872, 20.693], ["Al", 5.195, 0.152, 20.698], ["Al", 7.565, 3.407, 20.678], ["Al", 5.178, 5.019, 20.675], ["Al", 7.571, 8.261, 20.67], ["Al", 2.776, 11.513, 20.706], ["Al", 2.779, 1.78, 20.699], ["Ni", 1.581, 7.453, 22.776], ["Ni", 3.98, 10.695, 22.775], ["Ni", 3.981, 0.965, 22.771], ["Ni", 6.373, 4.211, 22.776], ["Ni", 3.978, 5.83, 22.77], ["Ni", 6.375, 9.072, 22.777], ["Ni", 8.767, 12.321, 22.789], ["Ni", 1.581, 2.589, 22.776], ["Al", 3.977, 8.262, 22.737], ["Al", 6.373, 11.507, 22.739], ["Al", 6.373, 1.779, 22.745], ["Al", 1.584, 5.021, 22.732], ["Al", 6.373, 6.641, 22.735], ["Al", 8.768, 9.884, 22.748], ["Al", 1.589, 0.152, 22.73], ["Al", 3.976, 3.401, 22.741], ["Ni", 2.781, 9.07, 24.756], ["Ni", 5.176, 12.32, 24.747], ["Ni", 5.176, 2.59, 24.755], ["Ni", 7.571, 5.831, 24.75], ["Ni", 5.176, 7.453, 24.751], ["Ni", 7.57, 10.698, 24.755], ["Ni", 0.39, 0.963, 24.751], ["Ni", 2.78, 4.21, 24.751], ["Al", 5.176, 9.886, 24.763], ["Al", 5.174, 0.156, 24.766], ["Al", 7.57, 3.398, 24.764], ["Al", 2.782, 6.641, 24.761], ["Al", 7.57, 8.263, 24.765], ["Al", 2.784, 11.507, 24.765], ["Al", 2.782, 1.776, 24.761], ["Al", 5.175, 5.021, 24.763]]}, "run_times": ["r²SCAN+rVV10 relaxation of a bulk crystal, in our DFT code (2 atoms): 15 s on 16 vCPUs (Intel Xeon).", "r²SCAN+rVV10 relaxation of a bulk crystal, in our DFT code, 2 runs (2 to 4 atoms): 9 to 10 s each on 8 vCPUs (AMD EPYC).", "r²SCAN+rVV10 relaxation of the bulk crystals on their common plane lattice, in our DFT code (2 atoms): 59 s on 16 vCPUs (AMD EPYC).", "search for the stack's forms with the learned potentials PET-MAD-XS and PET-MAD, 6 runs (191 atoms): 1,573 to 4,643 s each on 16 vCPUs (AMD EPYC).", "r²SCAN+rVV10 relaxation of the stack, in our DFT code, which ended unfinished, 5 runs (190 to 191 atoms): 155 to 240 s each on one H100.", "r²SCAN+rVV10 relaxation of the stack, in our DFT code, 5 runs (189 to 191 atoms): 50 to 163 s each on one H100.", "r²SCAN+rVV10 single point of a strained bulk crystal, in our DFT code (2 atoms): 39 s on 16 vCPUs (AMD EPYC).", "r²SCAN+rVV10 single point, in our DFT code, 3 runs (110 to 190 atoms): 41 to 89 s each on one H100.", "r²SCAN+rVV10 relaxation of one of the parted halves, in our DFT code, 2 runs (75 to 80 atoms): 79 to 173 s each on 16 vCPUs (AMD EPYC).", "r²SCAN+rVV10 single point, in our DFT code, 2 runs (75 to 80 atoms): 1,024 to 3,782 s each on 16 vCPUs (AMD EPYC, Intel Xeon).", "rev-vdW-DF2 relaxation of a bulk crystal, in our DFT code, 2 runs (2 atoms): 7 to 13 s each on 16 vCPUs (AMD EPYC).", "rev-vdW-DF2 single point, in our DFT code, 2 runs (75 to 80 atoms): 1,066 to 2,392 s each on 16 vCPUs (Intel Xeon).", "vdW-DF-cx relaxation of a bulk crystal, in our DFT code, 2 runs (2 atoms): 11 to 12 s each on 16 vCPUs (AMD EPYC).", "vdW-DF-cx single point, in our DFT code, 2 runs (75 to 80 atoms): 1,059 to 1,403 s each on 16 vCPUs (Intel Xeon).", "r²SCAN+rVV10 relaxation of one of the parted halves, in our DFT code, 2 runs (110 to 116 atoms): 25 to 77 s each on one H100.", "rev-vdW-DF2 single point, in our DFT code, 3 runs (110 to 190 atoms): 23 to 45 s each on one H100.", "vdW-DF-cx single point, in our DFT code, 3 runs (110 to 190 atoms): 26 to 47 s each on one H100.", "rev-vdW-DF2 single point of a strained bulk crystal, in our DFT code (2 atoms): 107 s on 16 vCPUs (Intel Xeon).", "vdW-DF-cx single point of a strained bulk crystal, in our DFT code (2 atoms): 103 s on 16 vCPUs (Intel Xeon).", "r²SCAN transmission in our DFT code (345 atoms): 218 s on one H100.", "PBEsol transmission in our DFT code (345 atoms): 165 s on one H100.", "LAK transmission in our DFT code, 2 runs (345 atoms): 446 to 2,223 s each on one H100."]}